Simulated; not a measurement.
{"formula": "BiCuPdS3", "space_group": "P2_12_12_1", "property": "orbital make-up of the electronic states", "method": {"name": "r²SCAN, with Löwdin's projections of the states", "program": "our DFT code", "known_error": "In our tests on 61 crystals, our DFT code and VASP agreed within 0.05 eV on a centre and 1 point on a share nine times in ten, but another choice of orbitals often changes a share by 10 to 60% of itself, and typically moves a centre by 0.1 eV, or by 0.3 for an early metal's d and 0.7 for a metal's p."}, "notes": ["Our DFT code projects the states on free atoms' orbitals, made orthogonal by Löwdin's method, and our own script averages over energy, so counts and shares are approximate.", "A shell's centre is the mean energy of the middle 80% of its filled states, over all its element's atoms, and its marks are the means around their 10% and 90% points. Its count includes its share of the bonds, so a formally empty shell has one too.", "Energies are from the valence-band top, and states are counted down to −12 eV, or −17 for Bi 6s, Bi 6p and S 3p. A shell may have gaps between its marks, so its centre is a mean and needn't be a level. Weight in a distant band can pull a mark far out, and the centre too.", "The shares of the highest filled and the lowest empty state are means over any states that are degenerate with them. Those within 0.3 eV can differ, since a flatter band nearby can outweigh that state.", "The rest of the states lies in shells that aren't named, such as most elements' outer s, or in no orbital, as between the atoms. Most metals' empty p shells aren't projected on, so their neighbours' counts and shares take in part of that weight.", "These states are calculated without spin–orbit coupling, which would split Bi 6p.", "The remaining notes are on the crystal's structure and ground state.", "r²SCAN puts Cu's and Ag's filled d levels too high, so such a compound's gap is typically 0.6 to 1.1 eV too narrow, and can close."], "caution": "The crystal's structure or ground state is in some doubt; see the notes after the results.", "values": {"filled_shells": {"Bi 6s": {"electrons_per_atom": 1.9, "centre_eV": -10.72, "lower_mark_eV": -14.5, "upper_mark_eV": -4.7}, "Bi 6p": {"electrons_per_atom": 2.3, "centre_eV": null, "lower_mark_eV": null, "upper_mark_eV": -1.1}, "Cu 3d": {"electrons_per_atom": 9.7, "centre_eV": -1.96, "lower_mark_eV": -3.9, "upper_mark_eV": -0.6}, "Pd 4d": {"electrons_per_atom": 8.9, "centre_eV": -3.16, "lower_mark_eV": -5.5, "upper_mark_eV": -1.5}, "S 3p": {"electrons_per_atom": 4.6, "centre_eV": -3.64, "lower_mark_eV": -5.8, "upper_mark_eV": -0.8}}, "shares_within_0.3_eV_of_the_valence_band_top_percent": {"S 3p": 46, "Cu 3d": 37, "Pd 4d": 8, "Bi 6p": 3, "Bi 6s": 1, "the rest": 5}, "shares_within_0.3_eV_of_the_conduction_band_bottom_percent": {"S 3p": 36, "Pd 4d": 22, "Bi 6p": 21, "Cu 3d": 6, "the rest": 14}, "shares_of_the_highest_filled_state_percent": {"S 3p": 48, "Cu 3d": 37, "Pd 4d": 8, "Bi 6p": 3, "the rest": 4}, "shares_of_the_lowest_empty_state_percent": {"Bi 6p": 28, "S 3p": 25, "Pd 4d": 23, "Cu 3d": 5, "the rest": 19}}, "structure": {"cell": {"a": 4.981, "b": 7.69, "c": 12.779}, "sites": [["Bi", "4a", 0.0724, 0.1201, 0.128], ["Cu", "4a", 0.0239, 0.1192, 0.4371], ["Pd", "4a", 0.0046, 0.6311, 0.7507], ["S", "4a", 0.2279, 0.6342, 0.9148], ["S", "4a", 0.2292, 0.1261, 0.9114], ["S", "4a", 0.2433, 0.3801, 0.7039]], "relaxed_in": "r²SCAN", "starting_structure": "a calculated one from the Open Quantum Materials Database"}, "ground_state": {"method": "r²SCAN", "program": "our DFT code", "energy_above_hull_meV_per_atom": 0, "magnetic_order": "none"}, "notes_on_the_results": {"notes": ["Part of Bi 6p lies far down, among the s bands, which pull its lower mark down to −10.9 eV, and can pull its centre too, which comes out at −4.20 eV, so neither is given as a value.", "The remaining notes are on the crystal's structure and ground state.", "The ground state's band edges weren't searched for again with spin–orbit coupling, so its gap with that may be too wide."]}, "run_times": {"this_property": ["Our DFT code, r²SCAN single point with density of states (24 atoms, 72 k-points, 440-point k-mesh for the density of states): 2.3 min on 16 vCPUs (AMD EPYC)."]}}